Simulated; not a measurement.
{"formula": "HoHS", "space_group": "P-6m2", "property": "effective masses", "method": {"name": "r²SCAN without spin–orbit coupling or phonons, as the bare bands' conductivity masses, averaged over each edge's carriers at 300 K", "program": "Our DFT code and BoltzTraP2 26.3.1", "known_error": "We have no test with 4f electrons in the core, and in our tests against HSE06 with spin–orbit coupling, r²SCAN's mean masses were 8% off for the electrons of 12 semiconductors and 13% off for the holes of nine, which were mostly too light."}, "notes": ["A carrier's mass is the harmonic mean over directions.", "The distance to the next band is the least at one k-point, among the states within 0.1 eV of the edge.", "Real 4f levels, which are left out, can lie within the gap, and then take the place of a band edge.", "The remaining notes are on the crystal's structure and ground state.", "Ho is calculated as trivalent, with its 4f electrons held in the core, so their moment and levels are left out. Its PAW file is pslibrary's, regenerated with an added f projector that was set by agreement with VASP.", "The gap in r²SCAN is usually too narrow, but the 4f levels that are left out, above all Pr's and Tb's, can really lie inside a wide gap, and make the real one narrower still."], "structure": {"cell": {"a": 3.71, "c": 3.718}, "sites": [["Ho", "1a", 0, 0, 0], ["H", "1c", "1/3", "2/3", 0], ["S", "1f", "2/3", "1/3", 0.5]], "relaxed_in": "r²SCAN", "starting_structure": "a calculated one, made by putting other elements into a structure from the Materials Project or the Crystallography Open Database and relaxing it with the learned potential PET-OMat"}, "values": {"electron_mass_mₑ": 0.3, "electron_masses_by_direction_mₑ": {"in the ab plane": 0.25, "along c": 0.53}, "electron_density_of_states_mass_mₑ": 0.31, "effective_density_of_conduction_states_at_300_K_per_cm3": 4.4e+18, "conduction_bottom_at": "Γ", "distance_to_the_next_conduction_band_eV": 2.24, "hole_mass_mₑ": 0.26, "hole_masses_by_direction_mₑ": {"in the ab plane": 0.19, "along c": 1.1}, "hole_density_of_states_mass_mₑ": 0.33, "effective_density_of_valence_states_at_300_K_per_cm3": 4.7e+18, "valence_top_at": "A", "distance_to_the_next_valence_band_eV": 1.35}, "ground_state": {"method": "r²SCAN", "program": "our DFT code", "energy_above_hull_meV_per_atom": 0, "magnetic_order_without_4f_moments": "none"}, "run_times": {"this_property": ["Our DFT code, r²SCAN single point with band energies, 6 runs (3 atoms, 6×6×6 k-mesh): from 5 s (bands at 78 k-points) to 7 s (bands at 96 k-points) on 4 vCPUs (Intel Xeon), summing to 34 s.", "BoltzTraP2, band interpolation and Boltzmann transport (3 atoms, 2 bands, 274 irreducible k-points): 47 s on 4 vCPUs (Intel Xeon).", "Together these used 5.4 vCPU-minutes."]}}